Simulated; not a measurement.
{"material": "amorphous SiO₂/largely crystalline HfO₂ with an oxide layer of 75% Sc and 25% Ge", "family": "dipole layers between amorphous silica and largely crystalline hafnia", "design": {"dopant": "Ge", "codopant": "Sc", "share": 75}, "added_cations_1e14_per_cm2": {"Ge": 1.81, "Sc": 5.44}, "method": "Learned potentials made this structure. NEP89 quenched the two films, and PET-MAD relaxed them, and then, with every mass set to 25 u, melted the middle of the stack at 5000 K, held it at 3200 K for 4.5 ps, cooled it to 1400 K in 9 ps and then to 100 K, and relaxed it. r²SCAN at 500 eV (PAW, Γ point, dipole correction) then relaxed it for up to 12 steps, towards 0.12 eV/Å. Atoms tagged 0 stayed where the potentials put them, and those tagged 2 moved as one body. The undoped stacks' and crystalline oxides' values were calculated beforehand in the DFT code, with the same PAW files. A threshold shift is the vacuum step of a blank, which is the same stack with a layer of HfO₂, less this stack's.", "check_against_measurements": "This method missed its check: for six elements, differences between mean shifts were 0.32 V off, where 0.25 was allowed and predicting no change gives 0.44. That supports a large change's direction, and not its size. The other quantities are unchecked. No measured shift was compared for Ge. Measured with Sc alone, in other stacks: −0.05 V for a whole film of its oxide, with fixed charge taken out (Adachi et al., ECS Transactions 11(4), 157, 2007).", "limits": "There is no silicon channel, gate metal or fixed charge, and the layer was put at the interface by hand. The potentials have no explicit long-range electrostatics. PET-MAD's energies favour large dipoles more than r²SCAN's do, so it probably exaggerates differences between layers. The slab's free faces can set its gap. The melt's height is fixed by an assumed volume for each oxide, which the added thickness mostly repeats.", "note": "This is one small glass. Its step scatters from glass to glass by 0.6 to 1.2 V, depending on the layer, so only the mean of many is a prediction. A state's shares are as the DFT code divides it among the atoms, and another division would give other shares.", "zero_of_the_shifts": "The blank only adds HfO₂ to HfO₂, which should shift nothing, yet its vacuum step lies 0.26 ± 0.05 V from that of the stack with no layer, for an unknown cause. So the zero of these shifts is unsure by about that much, and those from the blank were mostly more negative than the measured ones. This layer's mean shift is negative from the blank and positive from the stack with no layer, so the calculation doesn't show which way it moves a threshold.", "threshold_shift_of_all_cells_V": {"mean": -0.05, "standard_error": 0.074, "cells": 128, "mean_from_the_stack_with_no_layer": 0.215}, "r2SCAN": {"vacuum_step_hafnia_less_silica_eV": -0.817, "slab_gap_eV": 4.356, "highest_filled_state_shares": {"Si": 0.0, "O": 0.95, "Hf": 0.05, "Sc": 0.0, "Ge": 0.0}, "lowest_empty_state_shares": {"Si": 0.01, "O": 0.34, "Hf": 0.19, "Sc": 0.46, "Ge": 0.0}, "threshold_shift_V": -0.663, "largest_force_left_eV_per_angstrom": 0.213, "dopants": {"Ge": {"effective_coordination_number": 3.99, "oxygen_bond_angstrom": 1.728, "share_of_its_oxygens_on_Si": 0.71, "share_of_its_oxygens_on_Hf": 0.14}, "Sc": {"effective_coordination_number": 5.16, "oxygen_bond_angstrom": 2.09, "share_of_its_oxygens_on_Si": 0.29, "share_of_its_oxygens_on_Hf": 0.79}}, "Si_O_Si_bridges": 40, "oxygens_on_one_Si": 16, "O_O_bonds": 0}, "structure_from_the_learned_potentials": {"cell_angstrom": [10.5, 10.5, 29.0], "elements": "Si O Si O O O O O O Si O O Si O O O Si O O O Si O O O Si O O O O O Si O Si Si Si Si Si Si O O O O O Si Si O O O Si O O Si O Si Si O O Si O Si O O O O Si O O O O O Si O O Hf O O O O O O O O Hf Hf O Hf O O Hf O O O O O O O O O Hf Hf Hf Hf Hf Hf Hf O Hf O O O O O Hf Hf Hf Hf O O O Hf O O O Hf O O O Hf O O O O O Hf Hf O O O O Hf O Hf O O O O O O O Sc O O O O Sc Sc O Ge Ge Sc Sc O Sc O O", "tags": "001010011000010001111111000001010000111000110110110101100110010001101110211221221112112121212112221212111221111211212211222211222212122112121221111111111111111111111", "positions_angstrom": [[4.132, 8.754, 6.049], [2.688, 8.373, 5.348], [3.692, 0.507, 15.973], [7.721, 10.191, 6.411], [4.637, 1.76, 15.57], [3.812, 10.216, 6.657], [1.936, 1.716, 6.168], [4.224, 2.572, 10.403], [6.875, 2.028, 10.436], [5.612, 3.394, 6.761], [0.353, 2.418, 8.258], [10.269, 0.332, 6.764], [8.254, 7.881, 8.585], [9.619, 2.737, 10.467], [8.756, 3.938, 8.02], [3.432, 5.638, 8.468], [9.342, 2.672, 8.851], [0.527, 6.065, 15.637], [1.368, 9.371, 10.686], [7.792, 4.058, 14.116], [7.586, 5.548, 13.61], [5.934, 4.388, 10.926], [10.037, 8.005, 11.871], [1.49, 6.359, 10.206], [0.407, 1.832, 6.719], [3.043, 1.366, 8.437], [9.001, 9.326, 8.568], [4.945, 4.82, 6.338], [0.233, 7.231, 5.669], [6.048, 5.92, 13.233], [9.237, 6.753, 6.108], [1.127, 4.085, 11.488], [8.638, 3.799, 6.393], [2.546, 6.866, 9.093], [3.883, 5.871, 6.913], [1.753, 7.31, 6.195], [0.155, 9.496, 11.756], [1.792, 6.394, 14.713], [3.473, 7.981, 9.852], [9.83, 2.774, 5.892], [2.514, 5.866, 6.017], [5.71, 3.415, 8.366], [0.002, 2.067, 12.769], [2.966, 9.12, 10.865], [7.04, 8.724, 6.192], [2.138, 8.017, 14.845], [5.123, 1.29, 19.269], [8.46, 1.379, 8.373], [5.738, 3.062, 9.983], [8.495, 5.944, 12.304], [4.424, 7.41, 6.938], [8.526, 7.455, 11.706], [5.634, 8.903, 5.387], [7.858, 8.303, 14.392], [0.551, 2.631, 11.36], [9.16, 6.843, 7.73], [8.917, 5.226, 5.68], [3.16, 1.433, 10.034], [8.037, 7.484, 10.151], [3.354, 1.25, 6.869], [6.888, 8.104, 7.713], [5.724, 4.126, 16.133], [7.098, 3.296, 6.096], [4.581, 2.198, 6.357], [8.854, 0.055, 7.523], [1.709, 1.699, 10.725], [3.162, 10.379, 14.501], [1.863, 7.658, 7.814], [1.32, 6.267, 13.16], [3.632, 5.528, 11.828], [2.433, 9.139, 13.746], [8.114, 7.74, 5.445], [9.129, 1.525, 23.598], [6.52, 2.597, 14.758], [8.058, 5.05, 19.977], [6.32, 1.523, 23.648], [9.13, 5.028, 23.596], [7.915, 8.382, 19.922], [1.39, 3.274, 21.837], [3.886, 8.524, 23.599], [2.928, 4.998, 19.915], [7.982, 1.579, 19.977], [3.867, 10.247, 19.322], [10.424, 10.272, 23.225], [9.916, 9.276, 17.491], [9.422, 3.352, 19.485], [3.88, 1.53, 23.594], [7.65, 10.287, 18.094], [7.758, 1.525, 22.125], [5.162, 8.759, 19.442], [3.922, 6.773, 21.639], [5.807, 3.628, 18.835], [9.136, 8.526, 23.599], [3.099, 5.574, 15.159], [4.28, 10.133, 17.168], [3.878, 5.028, 23.6], [6.319, 5.023, 23.65], [3.915, 3.281, 21.639], [8.618, 10.388, 16.199], [5.174, 6.774, 23.225], [9.243, 6.672, 19.568], [2.509, 5.025, 22.123], [1.523, 1.763, 18.142], [1.569, 5.128, 18.398], [9.188, 10.122, 19.49], [6.64, 3.275, 21.836], [10.427, 6.774, 23.221], [8.124, 6.753, 17.719], [2.964, 3.536, 17.623], [10.454, 8.523, 19.94], [1.986, 10.252, 18.364], [9.166, 3.273, 21.642], [3.715, 3.746, 15.582], [1.057, 1.416, 14.409], [7.757, 5.025, 22.125], [6.818, 1.864, 18.326], [9.169, 10.273, 21.641], [1.071, 5.025, 23.646], [7.005, 9.13, 15.486], [1.312, 8.416, 18.506], [1.07, 1.523, 23.652], [6.327, 8.526, 23.651], [6.644, 10.273, 21.833], [5.17, 3.275, 23.223], [7.974, 6.674, 14.795], [2.696, 8.513, 20.034], [6.645, 6.776, 21.838], [5.177, 10.273, 23.223], [1.394, 10.275, 21.837], [3.92, 10.271, 21.642], [7.265, 1.35, 13.449], [9.17, 6.776, 21.639], [2.12, 3.018, 14.544], [2.513, 8.526, 22.125], [2.506, 1.525, 22.126], [2.639, 1.694, 19.849], [0.127, 5.06, 19.869], [1.396, 6.776, 21.831], [0.416, 3.459, 17.997], [10.42, 3.273, 23.225], [2.626, 6.887, 18.055], [7.762, 8.525, 22.126], [1.077, 8.523, 23.648], [0.151, 6.713, 18.04], [9.344, 8.792, 14.915], [2.202, 1.149, 16.314], [4.853, 3.493, 13.633], [1.035, 9.916, 13.203], [5.584, 6.503, 18.322], [4.061, 6.946, 19.522], [7.284, 1.506, 16.308], [10.056, 1.13, 15.593], [8.176, 3.394, 17.959], [3.716, 0.017, 10.602], [6.727, 4.979, 17.732], [4.077, 3.201, 19.554], [9.478, 10.496, 11.445], [5.054, 4.736, 12.405], [1.918, 5.572, 11.711], [6.639, 8.248, 18.269], [8.217, 1.488, 11.796], [3.21, 8.654, 12.421], [9.598, 7.202, 16.341], [7.622, 8.36, 12.781], [10.32, 1.303, 19.158]]}, "structure_after_r2SCAN": {"cell_angstrom": [10.5, 10.5, 29.0], "elements": "Si O Si O O O O O O Si O O Si O O O Si O O O Si O O O Si O O O O O Si O Si Si Si Si Si Si O O O O O Si Si O O O Si O O Si O Si Si O O Si O Si O O O O Si O O O O O Si O O Hf O O O O O O O O Hf Hf O Hf O O Hf O O O O O O O O O Hf Hf Hf Hf Hf Hf Hf O Hf O O O O O Hf Hf Hf Hf O O O Hf O O O Hf O O O Hf O O O O O Hf Hf O O O O Hf O Hf O O O O O O O Sc O O O O Sc Sc O Ge Ge Sc Sc O Sc O O", "tags": "001010011000010001111111000001010000111000110110110101100110010001101110211221221112112121212112221212111221111211212211222211222212122112121221111111111111111111111", "positions_angstrom": [[4.132, 8.754, 6.049], [2.688, 8.373, 5.348], [3.61, 0.591, 15.775], [7.721, 10.191, 6.411], [4.638, 1.665, 15.182], [3.812, 10.216, 6.657], [1.936, 1.716, 6.168], [4.223, 2.603, 10.394], [6.847, 2.111, 10.53], [5.612, 3.394, 6.761], [0.353, 2.418, 8.258], [10.269, 0.332, 6.764], [8.254, 7.881, 8.585], [9.567, 2.743, 10.45], [8.756, 3.938, 8.02], [3.432, 5.638, 8.468], [9.342, 2.672, 8.851], [0.178, 6.256, 15.529], [1.295, 9.394, 10.578], [7.475, 4.38, 14.109], [7.244, 5.827, 13.514], [5.863, 4.507, 10.822], [9.894, 8.033, 11.724], [1.382, 6.386, 10.11], [0.407, 1.832, 6.719], [3.043, 1.366, 8.437], [9.001, 9.326, 8.568], [4.945, 4.82, 6.338], [0.233, 7.231, 5.669], [5.72, 6.127, 13.05], [9.237, 6.753, 6.108], [0.774, 4.216, 11.578], [8.638, 3.799, 6.393], [2.546, 6.866, 9.093], [3.883, 5.871, 6.913], [1.753, 7.31, 6.195], [0.041, 9.503, 11.599], [1.502, 6.462, 14.652], [3.442, 7.994, 9.87], [9.83, 2.774, 5.892], [2.514, 5.866, 6.017], [5.71, 3.415, 8.366], [-0.148, 2.008, 12.696], [2.887, 9.157, 10.832], [7.04, 8.724, 6.192], [1.966, 8.052, 14.8], [4.425, 1.647, 18.633], [8.46, 1.379, 8.373], [5.725, 3.117, 9.98], [8.266, 6.101, 12.282], [4.424, 7.41, 6.938], [8.361, 7.559, 11.603], [5.634, 8.903, 5.387], [7.517, 8.67, 14.088], [0.471, 2.696, 11.366], [9.16, 6.843, 7.73], [8.917, 5.226, 5.68], [3.132, 1.496, 10.033], [7.902, 7.44, 10.072], [3.354, 1.25, 6.869], [6.888, 8.104, 7.713], [5.303, 3.997, 16.094], [7.098, 3.296, 6.096], [4.581, 2.198, 6.357], [8.854, 0.055, 7.523], [1.703, 1.868, 10.737], [2.75, 10.477, 14.441], [1.863, 7.658, 7.814], [1.162, 6.449, 13.055], [3.409, 5.469, 11.576], [2.204, 9.136, 13.666], [8.114, 7.74, 5.445], [8.426, 1.886, 23.238], [6.332, 2.792, 14.546], [7.339, 5.489, 19.62], [5.617, 1.884, 23.288], [8.427, 5.389, 23.236], [7.244, 8.772, 19.569], [0.687, 3.635, 21.477], [3.182, 8.885, 23.239], [2.252, 5.351, 19.561], [7.314, 1.919, 19.603], [3.251, 10.58, 19.04], [9.721, 10.633, 22.865], [9.37, 9.562, 17.143], [8.874, 3.659, 19.161], [3.177, 1.891, 23.234], [7.081, 10.611, 17.664], [7.054, 1.886, 21.766], [4.544, 9.093, 19.273], [3.218, 7.134, 21.28], [5.215, 4.015, 18.733], [8.433, 8.887, 23.239], [2.72, 5.494, 15.033], [4.072, 10.07, 16.897], [3.174, 5.389, 23.24], [5.616, 5.384, 23.29], [3.212, 3.642, 21.28], [8.254, 10.79, 15.845], [4.471, 7.135, 22.865], [8.572, 7.069, 19.231], [1.806, 5.386, 21.764], [0.892, 2.018, 17.673], [0.936, 5.47, 18.021], [8.509, 10.458, 19.151], [5.937, 3.636, 21.476], [9.724, 7.135, 22.861], [7.522, 7.176, 17.387], [2.372, 3.873, 17.344], [9.811, 8.91, 19.611], [1.542, 10.52, 17.791], [8.463, 3.634, 21.282], [3.342, 3.654, 15.476], [1.004, 1.41, 14.274], [7.054, 5.386, 21.765], [6.217, 2.319, 17.953], [8.466, 10.634, 21.281], [0.368, 5.386, 23.287], [6.635, 9.556, 15.089], [0.69, 8.775, 18.179], [0.367, 1.884, 23.292], [5.623, 8.887, 23.291], [5.94, 10.634, 21.473], [4.467, 3.636, 22.863], [7.545, 7.057, 14.59], [2.033, 8.89, 19.69], [5.942, 7.137, 21.479], [4.474, 10.634, 22.864], [0.69, 10.636, 21.477], [3.217, 10.632, 21.282], [7.555, 1.404, 13.648], [8.467, 7.137, 21.279], [2.005, 2.996, 14.05], [1.81, 8.887, 21.765], [1.803, 1.886, 21.766], [1.967, 1.954, 19.484], [-0.544, 5.391, 19.496], [0.693, 7.137, 21.471], [-0.147, 3.748, 17.67], [9.717, 3.634, 22.865], [2.0, 7.245, 17.722], [7.059, 8.886, 21.766], [0.374, 8.884, 23.288], [-0.459, 7.073, 17.774], [9.008, 9.123, 14.596], [2.395, 1.676, 16.156], [4.73, 3.565, 13.401], [0.834, 9.886, 13.067], [4.936, 6.921, 17.944], [3.423, 7.287, 19.186], [7.204, 1.978, 16.143], [10.186, 1.325, 15.739], [7.619, 3.852, 17.703], [3.63, 0.066, 10.62], [6.179, 5.385, 17.668], [3.4, 3.532, 19.205], [9.389, 10.516, 11.251], [4.868, 4.836, 12.226], [1.704, 5.634, 11.653], [5.88, 8.74, 17.874], [8.241, 1.499, 11.812], [3.089, 8.706, 12.4], [9.095, 7.516, 16.081], [7.394, 8.592, 12.469], [9.721, 1.586, 18.795]]}, "run_times": ["melt and quench of 2 cells with the learned potential PET-MAD, 64 runs (165 atoms): 1,991 to 5,880 s each on 4 vCPUs (AMD EPYC, Intel Xeon).", "r²SCAN relaxation, 128 runs (165 atoms): 129 to 1,307 s each on 16 vCPUs (AMD EPYC, Intel Xeon).", "HSE06 single point, 4 runs (165 atoms): 437 to 1,139 s each on 16 vCPUs (AMD EPYC, Intel Xeon)."]}